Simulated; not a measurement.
{"formula": "KTl3F6", "space_group": "P2_1/c", "property": "orbital make-up of the electronic states", "method": {"name": "r²SCAN, with Löwdin's projections of the states", "program": "our DFT code", "known_error": "In our tests on 61 crystals, our DFT code and VASP agreed within 0.05 eV on a centre and 1 point on a share nine times in ten, but another choice of orbitals often changes a share by 10 to 60% of itself, and typically moves a centre by 0.1 eV, or by 0.3 for an early metal's d and 0.7 for a metal's p."}, "notes": ["Our DFT code projects the states on free atoms' orbitals, made orthogonal by Löwdin's method, and our own script averages over energy, so counts and shares are approximate.", "A shell's centre is the mean energy of the middle 80% of its filled states, over all its element's atoms, and its marks are the means around their 10% and 90% points. Its count includes its share of the bonds, so a formally empty shell has one too.", "What a shell has below the lowest energy that is counted, as in the 2s bands of N, O and F, is left out, so its count can be short.", "Energies are from the valence-band top, and states are counted down to −12 eV, or −17 for K 3p and Tl 6s. A shell may have gaps between its marks, so its centre is a mean and needn't be a level. Weight in a distant band can pull a mark far out, and the centre too.", "The shares of the highest filled and the lowest empty state are means over any states that are degenerate with them. Those within 0.3 eV can differ, since a flatter band nearby can outweigh that state.", "The rest of the states lies in shells that aren't named, such as most elements' outer s, or in no orbital, as between the atoms. Most metals' empty p shells aren't projected on, so their neighbours' counts and shares take in part of that weight.", "These states are calculated without spin–orbit coupling, which would split Tl 6p.", "The remaining notes are on the crystal's structure and ground state.", "The gap of a halide in r²SCAN is typically 25 to 35% too narrow, by our tests."], "structure": {"cell": {"a": 6.236, "b": 6.782, "c": 11.067, "beta": 123.9}, "sites": [["K", "2a", 0, 0, 0], ["Tl", "2d", 0.5, 0, 0.5], ["Tl", "4e", 0.2255, 0.0467, 0.7362], ["F", "4e", 0.1811, 0.1653, 0.4805], ["F", "4e", 0.2505, 0.7442, 0.4349], ["F", "4e", 0.3605, 0.0576, 0.2735]], "relaxed_in": "r²SCAN", "starting_structure": "a calculated one from the Alexandria database"}, "values": {"filled_shells": {"K 3p": {"electrons_per_atom": 6.0, "centre_eV": -10.58, "lower_mark_eV": -10.6, "upper_mark_eV": -10.5}, "Tl 6s": {"electrons_per_atom": 1.4, "centre_eV": -2.38, "lower_mark_eV": -5.1, "upper_mark_eV": -0.1}, "Tl 6p": {"electrons_per_atom": 0.5, "centre_eV": -2.85, "lower_mark_eV": -4.1, "upper_mark_eV": -1.5}, "F 2p": {"electrons_per_atom": 5.6, "centre_eV": -2.31, "lower_mark_eV": -4.0, "upper_mark_eV": -1.2}}, "shares_within_0.3_eV_of_the_valence_band_top_percent": {"Tl 6s": 50, "F 2p": 47, "Tl 6p": 2, "the rest": 1}, "shares_within_0.3_eV_of_the_conduction_band_bottom_percent": {"Tl 6s": 43, "F 2p": 30, "Tl 6p": 20, "the rest": 7}, "shares_of_the_highest_filled_state_percent": {"Tl 6s": 52, "F 2p": 46, "Tl 6p": 1, "the rest": 1}, "shares_of_the_lowest_empty_state_percent": {"Tl 6s": 37, "F 2p": 28, "Tl 6p": 26, "the rest": 10}}, "ground_state": {"method": "r²SCAN", "program": "our DFT code", "energy_above_hull_meV_per_atom": 7, "magnetic_order": "none"}, "notes_on_the_results": {"notes": ["The highest energy at which K 3p holds most of the states is −10.54 eV, and the next band begins 1.10 eV above that."]}, "run_times": {"this_property": ["Our DFT code, r²SCAN single point with density of states (20 atoms, 48 k-points, 432-point k-mesh for the density of states): 46 s on 16 vCPUs (Intel Xeon)."]}}